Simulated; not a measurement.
{"material": "amorphous SiO₂/largely crystalline HfO₂ with an oxide layer of 50% Li and 50% Sc", "family": "dipole layers between amorphous silica and largely crystalline hafnia", "design": {"dopant": "Sc", "codopant": "Li", "share": 50}, "added_cations_1e14_per_cm2": {"Li": 3.63, "Sc": 3.63}, "method": "Learned potentials made this structure. NEP89 quenched the two films, and PET-MAD relaxed them, and then, with every mass set to 25 u, melted the middle of the stack at 5000 K, held it at 3200 K for 4.5 ps, cooled it to 1400 K in 9 ps and then to 100 K, and relaxed it. r²SCAN at 500 eV (PAW, Γ point, dipole correction) then relaxed it for up to 12 steps, towards 0.12 eV/Å. Atoms tagged 0 stayed where the potentials put them, and those tagged 2 moved as one body. The undoped stacks' and crystalline oxides' values were calculated beforehand in the DFT code, with the same PAW files. A threshold shift is the vacuum step of a blank, which is the same stack with a layer of HfO₂, less this stack's.", "check_against_measurements": "This method missed its check: for six elements, differences between mean shifts were 0.32 V off, where 0.25 was allowed and predicting no change gives 0.44. That supports a large change's direction, and not its size. The other quantities are unchecked. No measured shift was compared for Li. Measured with Sc alone, in other stacks: −0.05 V for a whole film of its oxide, with fixed charge taken out (Adachi et al., ECS Transactions 11(4), 157, 2007).", "limits": "There is no silicon channel, gate metal or fixed charge, and the layer was put at the interface by hand. The potentials have no explicit long-range electrostatics. PET-MAD's energies favour large dipoles more than r²SCAN's do, so it probably exaggerates differences between layers. The slab's free faces can set its gap. The melt's height is fixed by an assumed volume for each oxide, which the added thickness mostly repeats.", "note": "This is one small glass. Its step scatters from glass to glass by 0.6 to 1.2 V, depending on the layer, so only the mean of many is a prediction. A state's shares are as the DFT code divides it among the atoms, and another division would give other shares.", "zero_of_the_shifts": "The blank only adds HfO₂ to HfO₂, which should shift nothing, yet its vacuum step lies 0.26 ± 0.05 V from that of the stack with no layer, for an unknown cause. So the zero of these shifts is unsure by about that much, and those from the blank were mostly more negative than the measured ones.", "threshold_shift_of_all_cells_V": {"mean": -0.654, "standard_error": 0.082, "cells": 128, "mean_from_the_stack_with_no_layer": -0.389}, "r2SCAN": {"vacuum_step_hafnia_less_silica_eV": -0.004, "slab_gap_eV": 4.366, "highest_filled_state_shares": {"O": 0.95, "Si": 0.0, "Hf": 0.04, "Sc": 0.0, "Li": 0.0}, "lowest_empty_state_shares": {"O": 0.69, "Si": 0.26, "Hf": 0.01, "Sc": 0.01, "Li": 0.03}, "threshold_shift_V": -1.585, "largest_force_left_eV_per_angstrom": 0.111, "dopants": {"Li": {"effective_coordination_number": 2.52, "oxygen_bond_angstrom": 1.924, "share_of_its_oxygens_on_Si": 0.67, "share_of_its_oxygens_on_Hf": 0.44}, "Sc": {"effective_coordination_number": 5.83, "oxygen_bond_angstrom": 2.132, "share_of_its_oxygens_on_Si": 0.26, "share_of_its_oxygens_on_Hf": 0.84}}, "Si_O_Si_bridges": 44, "oxygens_on_one_Si": 8, "O_O_bonds": 0}, "structure_from_the_learned_potentials": {"cell_angstrom": [10.5, 10.5, 27.0], "elements": "O Si O O Si O O O O O O O Si Si O O Si Si O O Si O O O O O O Si Si O Si Si O Si Si Si O Si O O O Si Si O O O O O Si Si O O Si Si O O O O O O Si O O O O Si O O O O Si O O O O Hf O O Hf O O O O O O O Hf O O O O O O Hf O O O O Hf O O O Hf Hf O O Hf Hf O O O O O O O O Hf O Hf O Hf Hf O Hf O Hf O Hf O Hf Hf O Hf O O Hf O Hf Hf O O Hf O Hf O O Sc Sc Li Li O Li O O Sc O Sc Li O O", "tags": "1110101000100111000001001001111110110001010111110001001000010100101100101222221122111122212121221122121111222111111212221222212121112121222112111111111111111111", "positions_angstrom": [[2.898, 5.371, 10.227], [1.869, 8.159, 11.052], [10.31, 2.04, 10.95], [10.174, 3.996, 5.068], [5.289, 2.702, 11.001], [6.128, 1.006, 5.545], [5.748, 1.442, 10.08], [4.032, 7.667, 8.169], [0.287, 7.834, 7.383], [8.171, 8.088, 7.733], [4.897, 0.318, 14.473], [9.475, 1.37, 5.459], [5.433, 10.312, 6.44], [3.03, 4.012, 9.308], [9.649, 8.507, 9.706], [0.909, 9.399, 11.435], [9.619, 8.668, 8.133], [2.504, 10.096, 6.701], [2.319, 4.42, 5.446], [2.261, 8.677, 5.899], [0.765, 8.012, 5.839], [6.907, 6.618, 9.878], [1.303, 0.606, 6.328], [10.314, 9.224, 5.228], [8.951, 10.447, 11.338], [5.412, 8.695, 6.122], [7.575, 3.194, 5.369], [2.312, 5.392, 11.755], [4.349, 0.517, 12.935], [3.972, 3.094, 10.174], [6.734, 5.623, 11.237], [8.73, 1.496, 10.964], [9.969, 4.338, 9.756], [4.936, 7.294, 6.865], [4.783, 5.953, 13.418], [0.531, 3.403, 10.512], [6.409, 2.52, 7.672], [6.594, 1.3, 8.733], [6.242, 6.45, 7.312], [1.641, 3.171, 9.356], [8.523, 5.543, 8.291], [9.795, 9.13, 11.165], [10.264, 0.127, 6.112], [8.098, 1.453, 9.435], [1.152, 4.236, 11.789], [2.77, 0.324, 13.051], [6.196, 4.076, 10.952], [5.474, 6.446, 11.971], [9.132, 2.937, 5.776], [0.816, 5.0, 5.7], [6.099, 10.469, 7.923], [1.601, 7.67, 9.503], [6.217, 2.586, 6.046], [9.75, 4.507, 8.165], [4.736, 7.321, 14.312], [9.269, 3.171, 7.38], [0.504, 5.069, 7.298], [4.152, 6.164, 5.988], [0.719, 6.55, 5.135], [3.398, 8.655, 10.608], [3.755, 4.588, 6.219], [3.366, 5.256, 12.951], [2.544, 9.824, 8.293], [3.454, 4.271, 7.782], [9.34, 8.144, 12.295], [7.463, 6.754, 8.304], [4.864, 2.014, 12.401], [5.208, 9.774, 12.29], [3.888, 0.28, 6.299], [4.923, 3.544, 5.72], [2.938, 8.443, 9.012], [9.679, 10.195, 7.575], [8.953, 3.934, 18.169], [2.569, 2.218, 19.912], [10.344, 2.21, 20.107], [3.974, 7.459, 20.402], [2.602, 0.461, 21.863], [7.853, 0.462, 21.864], [9.116, 8.978, 14.202], [3.775, 7.46, 18.241], [10.337, 5.706, 20.112], [7.847, 3.96, 21.878], [1.273, 0.471, 18.166], [6.36, 5.822, 16.15], [9.97, 0.568, 14.362], [8.859, 5.787, 16.234], [9.22, 3.957, 20.403], [2.597, 3.958, 21.873], [0.163, 0.455, 21.922], [10.405, 7.48, 14.642], [2.561, 5.704, 19.915], [7.958, 5.595, 12.261], [7.811, 5.704, 19.917], [7.556, 5.694, 17.811], [7.82, 2.22, 19.917], [10.344, 9.204, 20.104], [6.452, 7.467, 18.049], [6.37, 3.898, 17.809], [1.311, 2.209, 21.495], [7.85, 7.457, 21.868], [6.254, 9.153, 16.167], [5.409, 7.464, 21.932], [5.009, 7.424, 16.554], [10.408, 0.532, 16.646], [8.769, 3.825, 14.53], [6.503, 0.487, 17.931], [3.973, 3.961, 20.402], [6.562, 2.212, 21.5], [5.09, 9.209, 20.111], [6.518, 2.124, 15.79], [9.024, 0.411, 18.26], [3.824, 5.681, 16.308], [8.974, 7.423, 18.256], [3.308, 3.967, 18.3], [0.938, 2.43, 16.571], [0.159, 7.458, 21.927], [2.495, 5.786, 17.783], [5.413, 0.461, 21.925], [9.225, 7.455, 20.4], [5.406, 3.96, 21.931], [7.634, 9.184, 17.779], [3.979, 0.462, 20.399], [2.598, 7.457, 21.87], [6.557, 5.71, 21.503], [5.094, 2.213, 20.11], [7.575, 2.226, 17.756], [5.087, 5.712, 20.116], [2.384, 9.278, 17.754], [2.568, 9.208, 19.914], [8.189, 1.801, 14.297], [10.304, 7.242, 16.582], [1.2, 9.555, 16.083], [1.31, 9.205, 21.495], [3.787, 9.206, 16.289], [7.82, 9.208, 19.915], [2.527, 2.144, 17.78], [0.156, 3.956, 21.929], [9.23, 0.457, 20.397], [6.56, 9.209, 21.497], [3.794, 0.467, 18.204], [1.305, 7.551, 17.897], [1.306, 5.704, 21.499], [7.579, 7.674, 14.235], [5.066, 0.518, 16.463], [0.856, 5.356, 16.709], [7.565, 10.367, 14.016], [5.183, 3.988, 16.112], [9.945, 3.912, 16.292], [9.697, 6.341, 12.428], [5.169, 8.327, 11.212], [3.932, 2.261, 16.327], [1.008, 0.69, 12.905], [9.1, 9.162, 16.322], [5.67, 4.759, 14.061], [7.65, 5.576, 14.422], [8.023, 2.15, 12.239], [6.062, 9.066, 14.023], [2.599, 9.728, 14.745], [1.64, 6.878, 11.998], [8.949, 1.997, 16.279]]}, "structure_after_r2SCAN": {"cell_angstrom": [10.5, 10.5, 27.0], "elements": "O Si O O Si O O O O O O O Si Si O O Si Si O O Si O O O O O O Si Si O Si Si O Si Si Si O Si O O O Si Si O O O O O Si Si O O Si Si O O O O O O Si O O O O Si O O O O Si O O O O Hf O O Hf O O O O O O O Hf O O O O O O Hf O O O O Hf O O O Hf Hf O O Hf Hf O O O O O O O O Hf O Hf O Hf Hf O Hf O Hf O Hf O Hf Hf O Hf O O Hf O Hf Hf O O Hf O Hf O O Sc Sc Li Li O Li O O Sc O Sc Li O O", "tags": "1110101000100111000001001001111110110001010111110001001000010100101100101222221122111122212121221122121111222111111212221222212121112121222112111111111111111111", "positions_angstrom": [[2.888, 5.367, 10.206], [1.899, 8.159, 11.063], [10.263, 2.072, 10.966], [10.174, 3.996, 5.068], [5.286, 2.646, 11.014], [6.128, 1.006, 5.545], [5.698, 1.412, 10.041], [4.032, 7.667, 8.169], [0.287, 7.834, 7.383], [8.171, 8.088, 7.733], [4.923, 0.135, 14.433], [9.475, 1.37, 5.459], [5.433, 10.312, 6.44], [3.032, 3.994, 9.315], [9.667, 8.48, 9.695], [0.917, 9.384, 11.428], [9.619, 8.668, 8.133], [2.504, 10.096, 6.701], [2.319, 4.42, 5.446], [2.261, 8.677, 5.899], [0.765, 8.012, 5.839], [6.902, 6.583, 9.867], [1.303, 0.606, 6.328], [10.314, 9.224, 5.228], [8.969, 10.425, 11.268], [5.412, 8.695, 6.122], [7.575, 3.194, 5.369], [2.332, 5.374, 11.744], [4.392, 0.369, 12.897], [3.962, 3.101, 10.22], [6.769, 5.547, 11.21], [8.709, 1.478, 10.963], [9.986, 4.349, 9.746], [4.936, 7.294, 6.865], [4.823, 5.822, 13.382], [0.525, 3.403, 10.515], [6.409, 2.52, 7.672], [6.594, 1.3, 8.733], [6.242, 6.45, 7.312], [1.643, 3.146, 9.369], [8.523, 5.543, 8.291], [9.812, 9.111, 11.148], [10.264, 0.127, 6.112], [8.082, 1.468, 9.433], [1.146, 4.247, 11.783], [2.816, 0.135, 13.004], [6.224, 4.003, 10.925], [5.499, 6.351, 11.945], [9.132, 2.937, 5.776], [0.816, 5.0, 5.7], [6.099, 10.469, 7.923], [1.614, 7.663, 9.513], [6.217, 2.586, 6.046], [9.75, 4.507, 8.165], [4.774, 7.172, 14.289], [9.269, 3.171, 7.38], [0.504, 5.069, 7.298], [4.152, 6.164, 5.988], [0.719, 6.55, 5.135], [3.419, 8.664, 10.598], [3.755, 4.588, 6.219], [3.393, 5.161, 12.919], [2.544, 9.824, 8.293], [3.454, 4.271, 7.782], [9.354, 8.101, 12.25], [7.463, 6.754, 8.304], [4.862, 1.896, 12.387], [5.28, 9.656, 12.236], [3.888, 0.28, 6.299], [4.923, 3.544, 5.72], [2.942, 8.445, 9.016], [9.679, 10.195, 7.575], [9.012, 3.737, 18.112], [2.602, 2.013, 19.852], [10.376, 2.004, 20.047], [4.006, 7.254, 20.342], [2.634, 0.256, 21.803], [7.886, 0.256, 21.803], [9.171, 8.835, 14.188], [3.821, 7.254, 18.177], [10.37, 5.501, 20.051], [7.88, 3.755, 21.818], [1.324, 0.265, 18.109], [6.427, 5.631, 16.093], [10.015, 0.399, 14.312], [8.915, 5.584, 16.179], [9.253, 3.751, 20.342], [2.63, 3.753, 21.813], [0.195, 0.25, 21.862], [10.391, 7.245, 14.552], [2.594, 5.499, 19.855], [8.014, 5.516, 12.206], [7.843, 5.499, 19.857], [7.617, 5.494, 17.754], [7.853, 2.015, 19.857], [10.377, 8.999, 20.043], [6.505, 7.274, 17.996], [6.427, 3.701, 17.739], [1.344, 2.004, 21.434], [7.883, 7.252, 21.808], [6.317, 8.971, 16.115], [5.442, 7.259, 21.872], [5.07, 7.233, 16.51], [10.471, 0.341, 16.6], [8.83, 3.654, 14.481], [6.56, 0.301, 17.877], [4.006, 3.755, 20.342], [6.595, 2.007, 21.439], [5.123, 9.004, 20.05], [6.583, 1.936, 15.722], [9.076, 0.214, 18.198], [3.892, 5.478, 16.257], [9.028, 7.217, 18.187], [3.356, 3.766, 18.237], [1.01, 2.229, 16.5], [0.192, 7.252, 21.867], [2.55, 5.585, 17.723], [5.446, 0.255, 21.865], [9.258, 7.25, 20.339], [5.439, 3.755, 21.871], [7.684, 8.992, 17.727], [4.012, 0.257, 20.338], [2.631, 7.252, 21.81], [6.59, 5.504, 21.442], [5.127, 2.008, 20.049], [7.636, 2.035, 17.71], [5.119, 5.507, 20.056], [2.431, 9.073, 17.69], [2.6, 9.002, 19.854], [8.199, 1.643, 14.281], [10.354, 7.03, 16.516], [1.252, 9.353, 16.002], [1.343, 9.0, 21.434], [3.848, 9.004, 16.239], [7.852, 9.002, 19.855], [2.585, 1.946, 17.719], [0.189, 3.751, 21.868], [9.263, 0.251, 20.337], [6.593, 9.004, 21.436], [3.842, 0.266, 18.141], [1.354, 7.354, 17.825], [1.339, 5.499, 21.438], [7.621, 7.52, 14.198], [5.116, 0.312, 16.424], [0.922, 5.165, 16.633], [7.612, 10.209, 13.964], [5.233, 3.802, 16.059], [10.011, 3.717, 16.216], [9.733, 6.32, 12.498], [5.199, 8.203, 11.151], [4.005, 2.069, 16.285], [1.055, 0.587, 13.014], [9.161, 8.969, 16.281], [5.72, 4.619, 13.981], [7.709, 5.428, 14.383], [7.938, 2.05, 12.233], [6.116, 8.906, 13.964], [2.695, 9.494, 14.693], [1.718, 6.879, 12.018], [9.012, 1.808, 16.233]]}, "run_times": ["melt and quench of 2 cells with the learned potential PET-MAD, 64 runs (160 atoms): 2,253 to 5,041 s each on 4 vCPUs (AMD EPYC, Intel Xeon).", "r²SCAN relaxation, 128 runs (160 atoms): 98 to 742 s each on 16 vCPUs (AMD EPYC, Intel Xeon).", "HSE06 single point, 4 runs (160 atoms): 437 to 565 s each on 16 vCPUs (AMD EPYC)."]}